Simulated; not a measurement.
{"formula": "Ti4N5", "space_group": "I4/m", "property": "surface energy and work function", "of": {"face": "(1 0 1)", "termination": "N, with Ti at 0.36 Å, N at 0.72 Å and Ti at 1.01 Å beneath it as cut"}, "method": {"name": "r²SCAN on a slab", "program": "dft", "known_error": "In our r²SCAN tests, work functions were 0.2 eV too low on average and up to 0.7 (37 faces of 16 crystals), and five elements' mean surface energies within 21% of measurement; compounds' are untested."}, "notes": ["The surface stress is rough: in our test on one face of a metal, it went from 0.8 to 1.9 N/m with the mesh and the thickness.", "The cut breaks 26.9 Ti–Ti (2.89 to 3.12 Å) and 23.0 Ti–N (2.07 to 2.20 Å) bonds per nm², for the two new faces together.", "The slab is bare and stoichiometric. A learned potential (PET-OMat) chose its cut and starting positions, from which r²SCAN relaxed it. A reconstruction may have been missed, and no other thickness was tried."], "values": {"surface_energy_J_per_m2": 1.69, "work_function_eV": 3.9, "tensile_surface_stress_averaged_over_directions_N_per_m": -2.5, "outer_atoms_move_out_from_slab_middle_A": {"N": -0.1}}, "structure": {"cell": {"a": 6.655, "c": 4.133}, "sites": [["Ti", "8h", 0.1035, 0.2893, 0], ["N", "2a", 0, 0, 0], ["N", "8h", 0.1857, 0.6088, 0]], "relaxed_in": "r²SCAN", "starting_structure": "a calculated one from the Alexandria database", "slab": {"atoms": 27, "thickness_A": 10.5, "surface_cell": {"a": 5.14, "b": 5.14, "gamma": 80.7}}}, "ground_state": {"method": "r²SCAN", "program": "dft", "energy_above_hull_meV_per_atom": 43, "magnetic_order": "none"}, "run_times": {"this_property": ["The learned potential PET-OMat, first guess at the structure, which DFT may not use (9 atoms): 9 s on 4 vCPUs (Intel Xeon).", "The learned potential PET-OMat, screening and relaxations of candidate slabs, 3 runs (at most 112 atoms): from 35 s (1 face) to 3.2 min (14 faces) on 16 vCPUs (AMD EPYC), summing to 4.8 min.", "r²SCAN relaxation in a fixed cell (45 atoms, 36 k-points, cell with vacuum, 5 steps): 61 s on 4 vCPUs (AMD EPYC 9R45).", "r²SCAN single point, 2 runs: 18 s (45 atoms, 81 k-points, cell with vacuum) and 53 s (9 atoms, 2,592 k-points) on 16 vCPUs.", "r²SCAN relaxation in a fixed cell, 3 runs (cell with vacuum): from 31 s (27 atoms, 64 k-points, 5 steps) to 63 s (54 atoms, 40 k-points, 6 steps) on 16 vCPUs (AMD EPYC), summing to 2.2 min.", "r²SCAN single point, 6 runs: from 14 s (9 atoms, 14×14×14 k-mesh) to 62 s (54 atoms, 77 k-points, cell with vacuum) on 16 vCPUs, summing to 3.8 min.", "Together these used 3.3 vCPU-hours.", "These runs were for 4 cuts of its faces together."]}}